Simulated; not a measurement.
{"material": "amorphous SiO₂/largely crystalline HfO₂ with an oxide layer of Be", "family": "dipole layers between amorphous silica and largely crystalline hafnia", "design": {"dopant": "Be", "codopant": null, "share": 50}, "added_cations_1e14_per_cm2": {"Be": 7.26}, "method": "Learned potentials made this structure. NEP89 quenched the two films, and PET-MAD relaxed them, and then, with every mass set to 25 u, melted the middle of the stack at 5000 K, held it at 3200 K for 4.5 ps, cooled it to 1400 K in 9 ps and then to 100 K, and relaxed it. r²SCAN at 500 eV (PAW, Γ point, dipole correction) then relaxed it for up to 12 steps, towards 0.12 eV/Å. Atoms tagged 0 stayed where the potentials put them, and those tagged 2 moved as one body. The undoped stacks' and crystalline oxides' values were calculated beforehand in the DFT code, with the same PAW files. A threshold shift is the vacuum step of a blank, which is the same stack with a layer of HfO₂, less this stack's.", "check_against_measurements": "This method missed its check: for six elements, differences between mean shifts were 0.32 V off, where 0.25 was allowed and predicting no change gives 0.44. That supports a large change's direction, and not its size. The other quantities are unchecked. No measured shift was compared for Be.", "limits": "There is no silicon channel, gate metal or fixed charge, and the layer was put at the interface by hand. The potentials have no explicit long-range electrostatics. PET-MAD's energies favour large dipoles more than r²SCAN's do, so it probably exaggerates differences between layers. The slab's free faces can set its gap. The melt's height is fixed by an assumed volume for each oxide, which the added thickness mostly repeats.", "note": "This is one small glass. Its step scatters from glass to glass by 0.6 to 1.2 V, depending on the layer, so only the mean of many is a prediction. A state's shares are as the DFT code divides it among the atoms, and another division would give other shares.", "zero_of_the_shifts": "The blank only adds HfO₂ to HfO₂, which should shift nothing, yet its vacuum step lies 0.26 ± 0.05 V from that of the stack with no layer, for an unknown cause. So the zero of these shifts is unsure by about that much, and those from the blank were mostly more negative than the measured ones.", "threshold_shift_of_all_cells_V": {"mean": 0.151, "standard_error": 0.078, "cells": 127, "mean_from_the_stack_with_no_layer": 0.411}, "r2SCAN": {"vacuum_step_hafnia_less_silica_eV": -3.074, "slab_gap_eV": 3.138, "highest_filled_state_shares": {"Si": 0.03, "O": 0.95, "Hf": 0.0, "Be": 0.02}, "lowest_empty_state_shares": {"Si": 0.0, "O": 0.39, "Hf": 0.61, "Be": 0.0}, "threshold_shift_V": 1.833, "largest_force_left_eV_per_angstrom": 0.056, "dopants": {"Be": {"effective_coordination_number": 2.87, "oxygen_bond_angstrom": 1.551, "share_of_its_oxygens_on_Si": 0.59, "share_of_its_oxygens_on_Hf": 0.41}}, "Si_O_Si_bridges": 41, "oxygens_on_one_Si": 15, "O_O_bonds": 0}, "structure_from_the_learned_potentials": {"cell_angstrom": [10.5, 10.5, 28.0], "elements": "Si Si O O O O Si Si O Si Si Si O O Si O O O O O Si Si Si O Si Si O O Si Si O Si O O O O O Si Si O O O O O O O O O O O Si O Si O O O Si O O O Si O O O O O O O O Si Si O O O O O Hf Hf Hf O O O Hf O O O O O Hf O Hf O Hf O O O O Hf O O Hf O Hf Hf Hf O O Hf Hf O Hf O O O O O Hf O O O O O Hf Hf Hf O Hf O Hf O O O O O O Hf O O O O O Hf O Hf Be Be O Be O Be O O O Be Be O O Be O Be", "tags": "1110111010001000001010101001111100010000111001100100101001011110011001011121111112121222212121211222122211121122221211122121211222111122222211211111111111111111", "positions_angstrom": [[3.435, 7.78, 14.519], [8.221, 0.948, 9.434], [1.845, 5.73, 9.724], [2.651, 1.291, 7.413], [3.165, 6.564, 15.601], [8.726, 1.488, 12.918], [5.901, 9.607, 13.871], [8.625, 1.405, 6.303], [5.826, 6.749, 12.057], [2.862, 2.906, 7.343], [1.826, 6.92, 8.696], [10.411, 3.842, 6.254], [3.332, 7.074, 13.022], [6.499, 3.457, 7.577], [7.624, 4.631, 7.621], [4.256, 3.054, 6.422], [7.015, 5.874, 6.797], [8.949, 10.359, 5.881], [6.482, 9.215, 12.421], [7.37, 8.236, 5.755], [9.778, 0.787, 11.91], [3.783, 0.12, 7.45], [2.816, 4.52, 10.108], [3.461, 9.398, 6.419], [7.063, 7.796, 11.886], [7.291, 8.768, 8.961], [8.755, 1.414, 7.946], [0.185, 1.93, 11.152], [0.345, 3.444, 11.602], [8.008, 3.954, 10.499], [1.86, 3.737, 11.124], [4.255, 6.735, 11.682], [2.096, 7.242, 5.55], [6.136, 8.044, 8.071], [7.091, 1.838, 5.817], [4.001, 5.22, 11.01], [9.135, 4.276, 7.166], [0.604, 6.722, 6.037], [6.324, 7.329, 6.608], [3.176, 3.6, 8.802], [2.713, 1.518, 12.951], [0.374, 10.427, 12.715], [7.913, 2.389, 10.068], [7.843, 4.937, 9.184], [9.776, 2.42, 5.671], [7.479, 7.96, 10.338], [1.675, 8.353, 9.459], [1.421, 3.504, 6.836], [3.222, 7.095, 7.873], [9.525, 4.271, 11.166], [3.409, 7.758, 6.395], [8.639, 8.682, 8.002], [0.44, 3.941, 14.984], [4.869, 7.239, 5.886], [5.068, 0.488, 13.6], [10.0, 7.893, 5.772], [8.78, 8.806, 6.354], [2.703, 10.036, 11.332], [7.026, 10.352, 9.209], [6.84, 4.116, 11.566], [4.349, 1.596, 12.626], [8.336, 4.046, 17.112], [4.91, 1.962, 11.18], [5.224, 0.85, 7.226], [3.758, 9.966, 8.911], [4.879, 3.077, 13.243], [3.972, 7.871, 10.572], [0.204, 5.249, 5.417], [0.657, 6.54, 7.655], [3.008, 9.113, 10.085], [5.748, 2.313, 6.705], [9.102, 0.137, 10.561], [8.943, 7.847, 16.421], [8.887, 2.413, 18.878], [7.854, 2.497, 22.578], [0.49, 0.602, 16.649], [7.421, 5.93, 17.081], [4.765, 4.423, 18.494], [4.979, 7.754, 18.486], [3.632, 6.18, 18.357], [4.804, 2.64, 15.822], [2.604, 6.002, 22.572], [10.083, 7.786, 18.375], [10.295, 2.5, 22.521], [0.569, 4.424, 16.691], [7.856, 5.996, 22.573], [2.597, 9.501, 22.575], [10.249, 7.752, 20.564], [9.0, 7.749, 22.151], [1.128, 7.746, 17.046], [6.413, 9.497, 21.05], [0.955, 2.513, 18.843], [9.001, 0.746, 22.153], [0.912, 5.928, 18.894], [7.526, 4.243, 20.761], [6.321, 7.759, 17.023], [6.096, 9.487, 18.961], [3.747, 0.748, 22.151], [4.999, 0.747, 20.566], [7.528, 0.744, 20.765], [9.076, 6.9, 14.536], [5.0, 7.746, 20.564], [3.747, 7.75, 22.148], [3.75, 4.249, 22.152], [9.903, 0.758, 18.482], [2.96, 1.105, 17.672], [9.823, 2.682, 15.121], [1.164, 6.002, 21.045], [7.437, 9.528, 16.871], [5.932, 4.529, 16.947], [6.414, 5.996, 21.05], [7.527, 7.748, 20.763], [4.999, 4.247, 20.568], [10.251, 0.748, 20.565], [0.908, 9.577, 18.849], [10.296, 6.001, 22.518], [2.034, 5.896, 17.125], [6.078, 0.589, 16.99], [5.669, 2.508, 18.739], [2.277, 7.752, 20.756], [2.278, 0.751, 20.759], [3.718, 9.224, 17.925], [6.412, 2.494, 21.051], [6.907, 2.563, 16.81], [1.161, 9.501, 21.045], [8.847, 9.479, 18.446], [4.766, 0.568, 18.444], [10.291, 9.501, 22.52], [1.164, 2.5, 21.047], [2.602, 2.501, 22.576], [2.109, 3.329, 15.044], [10.447, 5.462, 14.556], [8.923, 6.09, 18.484], [7.137, 2.656, 14.824], [5.038, 9.497, 22.518], [9.0, 4.245, 22.148], [5.044, 2.497, 22.524], [5.046, 6.001, 22.524], [7.849, 9.497, 22.583], [2.278, 4.25, 20.761], [7.626, 5.874, 15.116], [9.879, 4.154, 18.435], [10.25, 4.246, 20.562], [1.983, 9.696, 16.927], [5.612, 2.826, 14.54], [2.232, 2.433, 17.999], [8.553, 0.973, 16.695], [9.852, 1.351, 15.911], [7.149, 9.659, 14.915], [1.819, 0.235, 12.305], [2.479, 9.016, 15.099], [8.349, 7.391, 12.792], [0.68, 3.459, 13.234], [2.034, 2.734, 13.591], [5.616, 3.271, 11.765], [4.912, 8.471, 14.51], [6.141, 5.996, 18.965], [8.477, 2.341, 14.102], [3.044, 3.746, 17.489], [3.402, 3.168, 15.991]]}, "structure_after_r2SCAN": {"cell_angstrom": [10.5, 10.5, 28.0], "elements": "Si Si O O O O Si Si O Si Si Si O O Si O O O O O Si Si Si O Si Si O O Si Si O Si O O O O O Si Si O O O O O O O O O O O Si O Si O O O Si O O O Si O O O O O O O O Si Si O O O O O Hf Hf Hf O O O Hf O O O O O Hf O Hf O Hf O O O O Hf O O Hf O Hf Hf Hf O O Hf Hf O Hf O O O O O Hf O O O O O Hf Hf Hf O Hf O Hf O O O O O O Hf O O O O O Hf O Hf Be Be O Be O Be O O O Be Be O O Be O Be", "tags": "1110111010001000001010101001111100010000111001100100101001011110011001011121111112121222212121211222122211121122221211122121211222111122222211211111111111111111", "positions_angstrom": [[3.404, 7.701, 14.373], [8.228, 0.929, 9.41], [1.857, 5.734, 9.735], [2.651, 1.291, 7.413], [3.143, 6.5, 15.475], [8.739, 1.369, 12.83], [5.851, 9.549, 13.72], [8.625, 1.405, 6.303], [5.857, 6.663, 12.028], [2.862, 2.906, 7.343], [1.826, 6.92, 8.696], [10.411, 3.842, 6.254], [3.32, 6.978, 12.9], [6.499, 3.457, 7.577], [7.624, 4.631, 7.621], [4.256, 3.054, 6.422], [7.015, 5.874, 6.797], [8.949, 10.359, 5.881], [6.437, 9.146, 12.284], [7.37, 8.236, 5.755], [9.811, 0.718, 11.811], [3.783, 0.12, 7.45], [2.811, 4.507, 10.089], [3.461, 9.398, 6.419], [7.064, 7.729, 11.81], [7.291, 8.768, 8.961], [8.755, 1.414, 7.946], [0.178, 1.894, 11.053], [0.328, 3.4, 11.518], [7.993, 3.927, 10.473], [1.853, 3.721, 11.103], [4.299, 6.658, 11.6], [2.096, 7.242, 5.55], [6.136, 8.044, 8.071], [7.091, 1.838, 5.817], [4.038, 5.144, 10.966], [9.135, 4.276, 7.166], [0.604, 6.722, 6.037], [6.324, 7.329, 6.608], [3.176, 3.6, 8.802], [2.694, 1.457, 12.829], [0.417, 10.36, 12.595], [7.918, 2.359, 10.068], [7.843, 4.937, 9.184], [9.776, 2.42, 5.671], [7.51, 7.894, 10.285], [1.705, 8.34, 9.492], [1.421, 3.504, 6.836], [3.222, 7.095, 7.873], [9.513, 4.246, 11.133], [3.409, 7.758, 6.395], [8.639, 8.682, 8.002], [0.403, 3.818, 14.851], [4.869, 7.239, 5.886], [5.048, 0.441, 13.459], [10.0, 7.893, 5.772], [8.78, 8.806, 6.354], [2.85, 9.92, 11.385], [7.026, 10.352, 9.209], [6.83, 4.071, 11.548], [4.319, 1.528, 12.467], [8.248, 3.943, 16.932], [4.896, 1.944, 11.042], [5.224, 0.85, 7.226], [3.758, 9.966, 8.911], [4.813, 3.005, 13.14], [4.058, 7.797, 10.488], [0.204, 5.249, 5.417], [0.657, 6.54, 7.655], [3.08, 9.054, 10.07], [5.748, 2.313, 6.705], [9.14, 0.074, 10.472], [8.894, 7.761, 16.25], [8.758, 2.283, 18.659], [7.688, 2.376, 22.382], [0.417, 0.478, 16.441], [7.324, 5.806, 16.871], [4.672, 4.303, 18.29], [4.868, 7.631, 18.276], [3.523, 6.054, 18.171], [4.749, 2.468, 15.714], [2.438, 5.881, 22.376], [9.98, 7.673, 18.168], [10.129, 2.379, 22.325], [0.5, 4.264, 16.559], [7.69, 5.875, 22.377], [2.431, 9.38, 22.38], [10.083, 7.632, 20.368], [8.834, 7.628, 21.955], [1.046, 7.631, 16.859], [6.247, 9.376, 20.855], [0.837, 2.383, 18.66], [8.835, 0.625, 21.957], [0.795, 5.82, 18.7], [7.36, 4.123, 20.566], [6.241, 7.64, 16.84], [5.957, 9.357, 18.785], [3.581, 0.627, 21.955], [4.833, 0.626, 20.37], [7.362, 0.624, 20.569], [9.094, 6.795, 14.402], [4.834, 7.625, 20.368], [3.581, 7.629, 21.952], [3.584, 4.128, 21.957], [9.8, 0.637, 18.272], [2.85, 0.999, 17.489], [9.753, 2.593, 14.992], [0.998, 5.881, 20.849], [7.359, 9.401, 16.684], [5.842, 4.417, 16.749], [6.248, 5.875, 20.854], [7.361, 7.627, 20.567], [4.833, 4.126, 20.372], [10.085, 0.627, 20.369], [0.799, 9.458, 18.662], [10.13, 5.88, 22.322], [1.947, 5.789, 16.926], [6.025, 0.462, 16.843], [5.58, 2.393, 18.578], [2.111, 7.631, 20.561], [2.112, 0.63, 20.564], [3.632, 9.114, 17.696], [6.246, 2.373, 20.855], [6.858, 2.427, 16.665], [0.995, 9.381, 20.85], [8.74, 9.366, 18.28], [4.663, 0.451, 18.238], [10.125, 9.381, 22.324], [0.998, 2.379, 20.852], [2.436, 2.38, 22.381], [2.075, 3.203, 14.93], [10.505, 5.389, 14.472], [8.81, 5.985, 18.287], [7.071, 2.529, 14.686], [4.872, 9.376, 22.323], [8.834, 4.124, 21.952], [4.878, 2.376, 22.329], [4.88, 5.88, 22.328], [7.683, 9.376, 22.388], [2.112, 4.129, 20.566], [7.646, 5.743, 14.932], [9.768, 4.045, 18.244], [10.084, 4.125, 20.367], [1.894, 9.58, 16.721], [5.541, 2.67, 14.419], [2.107, 2.318, 17.801], [8.494, 0.845, 16.495], [9.785, 1.219, 15.7], [7.106, 9.587, 14.751], [1.871, 0.137, 12.246], [2.406, 8.918, 14.906], [8.366, 7.363, 12.705], [0.645, 3.367, 13.149], [2.03, 2.676, 13.454], [5.586, 3.24, 11.677], [4.859, 8.433, 14.382], [6.023, 5.88, 18.776], [8.426, 2.251, 13.969], [2.957, 3.613, 17.337], [3.35, 3.003, 15.869]]}, "run_times": ["melt and quench of 2 cells with the learned potential PET-MAD, 64 runs (160 atoms): 2,552 to 5,423 s each on 4 vCPUs (AMD EPYC, Intel Xeon).", "r²SCAN relaxation, 127 runs (160 atoms): 100 to 763 s each on 16 vCPUs (AMD EPYC, Intel Xeon).", "HSE06 single point, 4 runs (160 atoms): 381 to 795 s each on 16 vCPUs (AMD EPYC, Intel Xeon)."]}